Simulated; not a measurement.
{"formula": "CdVCl4", "space_group": "C2/m", "property": "orbital make-up of the electronic states", "method": {"name": "r²SCAN+U+rVV10 (U = 1 eV on V), with Löwdin's projections of the states", "program": "our DFT code", "known_error": "In our tests on eleven compounds of Cr to Ni, VASP's U, which acts on other orbitals than our DFT code's, gave the d states 1 to 9 points more of the valence edge, in one made the lowest empty state another band's, and moved the d states' centre up by up to 0.4 eV and the anion's p down by up to 0.6 in the five where those were compared, while another choice of orbitals often changes a share by 10 to 60% of itself."}, "notes": ["Our DFT code projects the states on free atoms' orbitals, made orthogonal by Löwdin's method, and our own script averages over energy, so counts and shares are approximate.", "A shell's centre is the mean energy of the middle 80% of its filled states, over all its element's atoms, and its marks are the means around their 10% and 90% points. Its count includes its share of the bonds, so a formally empty shell has one too.", "In our tests against measurement (in arXiv:1505.05245 and arXiv:2007.11150), r²SCAN put the d states of Zn and Cd 1.6 to 3.2 eV too high.", "Energies are from the valence-band top, and states are counted down to −17 eV. A shell may have gaps between its marks, so its centre is a mean and needn't be a level. Weight in a distant band can pull a mark far out, and the centre too.", "The U lowers the filled states of the shell that it acts on and raises the empty ones, so these figures depend on its size.", "The shares of the highest filled and the lowest empty state are means over any states that are degenerate with them. Those within 0.3 eV can differ, since a flatter band nearby can outweigh that state.", "The remaining notes are on the crystal's structure and ground state.", "In our tests on five chlorides and bromides, the gap in r²SCAN with a U was up to 1.5 eV too narrow.", "r²SCAN+U+rVV10 can choose the wrong magnetic order, or give one to a crystal that really has none."], "caution": "Some of these results are doubtful; see the notes after them.", "values": {"filled_shells": {"Cd 4d": {"electrons_per_atom": 10.0, "centre_eV": -8.38, "lower_mark_eV": -8.6, "upper_mark_eV": -7.7}, "V 3d": {"electrons_per_atom": 3.6, "centre_eV": -0.79, "lower_mark_eV": -4.2, "upper_mark_eV": 0.0}, "Cl 3p": {"electrons_per_atom": 5.6, "centre_eV": -3.57, "lower_mark_eV": -5.1, "upper_mark_eV": -2.3}}, "shares_within_0.3_eV_of_the_valence_band_top_percent": {"V 3d": 88, "Cl 3p": 10, "the rest": 2}, "shares_within_0.3_eV_of_the_conduction_band_bottom_percent": {"Cl 3p": 19, "V 3d": 5, "the rest": 77}, "shares_of_the_highest_filled_state_percent": {"V 3d": 86, "Cl 3p": 13, "the rest": 1}, "shares_of_the_lowest_empty_state_percent": {"Cl 3p": 16, "V 3d": 4, "the rest": 79}}, "structure": {"cell": {"a": 13.325, "b": 3.695, "c": 6.513, "beta": 119.75}, "sites": [["Cd", "2a", 0, 0, 0], ["V", "2d", 0, 0.5, 0.5], ["Cl", "4i", 0.1199, 0, 0.4676], ["Cl", "4i", 0.3778, 0, 0.0594]], "relaxed_in": "r²SCAN+U+rVV10 (U = 1 eV on V)", "starting_structure": "a calculated one from the Alexandria database"}, "ground_state": {"method": "r²SCAN+U+rVV10", "program": "our DFT code", "energy_above_hull_meV_per_atom": 9, "magnetic_order": "antiferromagnetic"}, "notes_on_the_results": {"notes": ["The rest of the states lies in shells that aren't named, such as most elements' outer s, or in no orbital, as between the atoms. At the conduction-band bottom it is so large that the named shells are a poor description. Most metals' empty p shells aren't projected on, so their neighbours' counts and shares take in part of that weight."]}, "run_times": {"this_property": ["Our DFT code, r²SCAN+U+rVV10 single point with density of states (24 atoms, 48 k-points, 360-point k-mesh for the density of states, spin-polarised): 3.3 min on 16 vCPUs (Intel Xeon)."]}}